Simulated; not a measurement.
{"formula": "LiTaSeS", "space_group": "P6_3mc", "property": "spin–orbit splittings at the band edges", "method": {"name": "r²SCAN with spin–orbit coupling", "program": "dft", "known_error": "In our tests on 11 semiconductors with no atom heavier than tellurium, r²SCAN's split-off energies were typically 5% under the measured ones (in Carrier and Wei, arXiv:cond-mat/0403409), while its gaps are usually too narrow, and its spin splittings have had only one test against measurement (Sakano et al., arXiv:1205.3005)."}, "notes": ["The bands, and so the gap, were made self-consistent with spin–orbit coupling, with no atom moved.", "Coordinates of k are in the reciprocal axes of the conventional cell."], "structure": {"cell": {"a": 3.42, "c": 13.295}, "sites": [["Li", "2a", 0, 0, 0], ["Ta", "2a", 0, 0, 0.2359], ["Se", "2b", "1/3", "2/3", 0.3631], ["S", "2b", "1/3", "2/3", 0.1198]], "relaxed_in": "r²SCAN", "starting_structure": "a calculated one from the Open Quantum Materials Database"}, "values": {"r²SCAN_gap_without_the_coupling_eV": 0.81, "r²SCAN_gap_with_the_coupling_eV": 0.76, "valence_top_at": "Γ", "conduction_bottom_at": "near k = (0.17, 0.17, 0)", "valence_spin_splitting_meV": 0, "valence_spin_splitting_coefficient_α_eV_Å": "under 0.05", "conduction_spin_splitting_meV": 44}, "ground_state": {"method": "r²SCAN", "program": "dft", "energy_above_hull_meV_per_atom": 8, "magnetic_order": "none"}, "notes_on_the_results": {"notes": ["Without the coupling, neither edge is a threefold level that lies clear of the other bands, so no split-off energy is given.", "Spins at the valence edge: the band's two branches lie within 1 meV of each other. Near Γ they have no splitting that is linear in k, or one with a coefficient under 0.05 eV Å. The fit gives about 0.042, which is too small to be resolved here.", "Spins at the conduction edge: the band's two branches lie 44 meV apart. The edge is a valley away from the k-points at which time reversal makes them meet, so it has no linear coefficient.", "The remaining notes are on the crystal's structure and ground state.", "At its size, the gap in r²SCAN is typically 20 to 40% too narrow, by our tests, and can be under half the real one."]}, "run_times": {"this_property": ["r²SCAN+SOC single point with band energies (8 atoms, 128 k-points, with a search for the band edges over many further k-points): 13 s on 16 vCPUs (Intel Xeon)."]}}